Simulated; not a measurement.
{"formula": "PuBr3·6H2O", "space_group": "P2/c", "property": "magnetic ground state among collinear orders", "method": {"name": "r²SCAN+rVV10", "program": "dft", "known_error": "On compounds of Ce, Yb and the actinides in our tests, it told rightly whether a magnet has a net moment or is an antiferromagnet in 29 of 41, and gave moments to 30 of 43 that have no magnetic order."}, "notes": ["The moments are spins alone, and a site's is that within a sphere whose radius is about 0.4 of its atom's shortest bond.", "The values with spin–orbit coupling rest on a further run, with no atom moved and the spins started along c. All the others leave it out. A small change in an actinide's spin doesn't show that the coupling matters little.", "A partly filled 5f shell has several states in r²SCAN, and a calculation can end in one that is up to 0.1 eV per atom above the lowest, with another gap and another ranking of the magnetic orders.", "The moments on plutonium are the spins alone, without the orbital moment, which opposes the spin and is usually as large or larger. The real moments on plutonium, and their order, may be quite different, or they may vanish. With five 5f electrons plutonium's real moment is about 1 μB at most, and with six it is zero, so a larger spin here doesn't mean a larger real moment.", "r²SCAN puts the filled 5f levels of plutonium too high and the empty ones too low, so the real gap may be much wider than r²SCAN's, as it was by 1.5 to 2 eV in our tests of three dioxides.", "With spin–orbit coupling a gap in r²SCAN+rVV10 is usually too narrow, so it needn't be nearer the real one than the gap without."], "caution": "Some of these results are doubtful; see the notes after them.", "values": {"magnetic_order": "ferromagnetic", "kind_of_order_is_decided_in_this_method": false, "net_moment_μB_per_formula_unit": 5.0, "magnetisation_T": 0.21, "site_moments_μB": {"Pu": 4.5}, "with_spin_orbit": {"sizes_of_spin_moments_μB": {"Pu": 4.34}, "net_spin_moment_μB_per_formula_unit": 4.85}, "without_it_on_the_same_k_points": {"sizes_of_spin_moments_μB": {"Pu": 4.5}, "net_spin_moment_μB_per_formula_unit": 5.0}, "list_of_orders": [{"order": "parallel spins", "energy_meV_per_magnetic_atom": 0}, {"order": "spins opposed in 1/4 of the Pu–Pu pairs at 6.70 Å and half at 7.01 Å", "energy_meV_per_magnetic_atom": 0.1}, {"order": "spins opposed in half of the Pu–Pu pairs at 6.70 Å and none at 7.01 Å", "energy_meV_per_magnetic_atom": 0.1}, {"order": "spins opposed in none of the Pu–Pu pairs at 6.70 Å and all at 7.01 Å", "energy_meV_per_magnetic_atom": 0.1}, {"order": "spins opposed in all of the Pu–Pu pairs at 6.70 Å and none at 7.01 Å", "energy_meV_per_magnetic_atom": 0.2}]}, "structure": {"cell": {"a": 8.138, "b": 6.692, "c": 12.533, "beta": 127.39}, "sites": [["Pu", "2e", 0, 0.1772, 0.25], ["O", "4g", 0.0559, 0.4318, 0.1372], ["O", "4g", 0.2676, 0.0661, 0.2271], ["O", "4g", 0.3321, 0.3175, 0.4363], ["H", "4g", 0.0279, 0.4455, 0.8947], ["H", "4g", 0.1949, 0.4757, 0.1716], ["H", "4g", 0.2502, 0.0957, 0.1441], ["H", "4g", 0.3304, 0.0661, 0.7536], ["H", "4g", 0.3707, 0.3436, 0.5256], ["H", "4g", 0.459, 0.2675, 0.4531], ["Br", "2f", 0.5, 0.6334, 0.25], ["Br", "4g", 0.2087, 0.161, 0.9507]], "relaxed_in": "r²SCAN+rVV10", "starting_structure": "a measured one from the Crystallography Open Database"}, "ground_state": {"method": "r²SCAN+rVV10", "program": "dft", "energy_above_hull_meV_per_atom": 0}, "notes_on_the_results": {"notes": ["By their coarse meshes of k-points, the list's energies can be several meV off.", "The lowest orders that were compared lie within 1 meV per magnetic atom of each other, so in this method the crystal would order only below about 10 K, if at all, unless other pairs of spins couple more strongly.", "The magnetic order is undecided, since the lowest states are too close to rank with confidence. One of them has opposed spins and no net moment, and the values are for another.", "This is the lowest state found from ten collinear starts. The list's distances and energies, per Pu, are from rougher runs with fewer k-points, on the structure relaxed from parallel spins. The list leaves out further states, from +0.1 up."]}}